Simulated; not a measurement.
{"formula": "Ba2Ti6O13", "space_group": "C2/m", "property": "barrier to an ion's migration", "of": {"ion": "Ba", "charge": 2, "mechanism": "interstitial", "path": "the easiest"}, "method": {"name": "HSE06 in a supercell, on paths from nudged elastic bands in the learned potential PET-OMat", "program": "The DFT code, with UPET 0.3.1 and ASE 3.30 for the paths", "known_error": "In our tests on 21 barriers of charged defects in insulators, nearly all of them vacancies, HSE06 missed the measured one by 0.16 eV on average and was too low in 17, where r²SCAN missed by 0.13 eV; none of those tests was on a magnet."}, "notes": ["The barrier is the least energy, above the lowest form of one isolated interstitial, at which the hops that were found join into an endless path. The energy to make the interstitial, its binding to other defects, and zero-point motion are left out.", "The potential's own figures, the hops' lengths and the size corrections come from structures that the learned potential PET-OMat relaxed and DFT didn't. The potential was trained on PBE, and has no notion of charge.", "Each energy has its own size correction, for the strain between the defect and its periodic copies, which the potential finds in a cell of 252 atoms.", "HSE06 samples the supercell's whole zone with a mesh of 8 k-points.", "PET-OMat takes no spins as input, and learned mostly from parallel ones.", "The search follows a limited number of forms and hops, and can miss a lower path.", "Fixed settings of the search for hops, unless a run says otherwise: BFGS relaxes the defect's forms to 0.015 eV/Å or for 150 steps, whichever comes first. Each hop is first relaxed halfway along, in up to 5 of the roomiest ways past the atoms in between. Only hops that may bear on a barrier, and a few more, get a band, by one of those ways. Another way gets one only if its middle lies below that band's top, so a lower way can be missed. A band starts with 5 to 9 images between its ends, and has springs of 1 eV/Å² and the improved tangent. FIRE moves it to 0.3 eV/Å or for 25 steps, and then, with its top image climbing and looser limits for the others, to 0.04 eV/Å or for 80 steps. A band that passes a resting place is split there. A top image that hasn't settled is then moved on its own, by BFGS. A hop is given up if its ends relax to other places, if over 0.12 eV/Å is left on its top image, or if an atom jumps over 2.2 Å between images. In a larger cell BFGS relaxes each form and saddle to 0.01 eV/Å or for 110 steps, with a saddle kept from moving along its band. Any band still running 120 minutes into the search is stopped, and so is any relaxation at 180 minutes.", "Fixed settings of DFT's correction of a hop: it takes up to 10 quasi-Newton steps, which start from the potential's force constants and move no atom over 0.2 Å. They end once the next is predicted to change the energy by under 0.02 eV, or 0.06 after the last that is allowed, and that change is added. A saddle whose first forces reach 0.15 eV/Å (rms) is also tested by a step off it, if any step is left. HSE06 takes its own such steps after the semilocal functional's, from that one's geometry and force constants wherever it has settled the cell.", "The remaining notes are on the crystal's structure and ground state.", "r²SCAN+U can choose the wrong magnetic order, or give one to a crystal that really has none.", "A U can give moments to a compound with one d electron that really has none, as it does the metal SrVO₃, and VO₂, whose ions really pair."], "structure": {"cell": {"a": 15.175, "b": 3.954, "c": 9.088, "beta": 98.41}, "sites": [["Ba", "4i", 0.4492, 0, 0.2246], ["Ti", "4i", 0.1207, 0, 0.0991], ["Ti", "4i", 0.1689, 0, 0.4435], ["Ti", "4i", 0.2471, 0, 0.7787], ["O", "2a", 0, 0, 0], ["O", "4i", 0.0709, 0, 0.301], ["O", "4i", 0.13, 0, 0.6201], ["O", "4i", 0.1696, 0, 0.9201], ["O", "4i", 0.2358, 0, 0.2461], ["O", "4i", 0.2996, 0, 0.57], ["O", "4i", 0.3754, 0, 0.8896]], "relaxed_in": "r²SCAN+U (U = 1.4 eV on Ti)", "starting_structure": "a calculated one from the Materials Project"}, "values": {"barrier_eV": 2.47, "path_crosses_the_crystal": "along b", "hops_calculated_in_DFT": [{"between": "two like interstitial sites", "length_Å": 3.95, "direction": "along b", "saddle_above_the_lowest_form_eV": 2.47}], "neighbours_of_the_moving_ion": {"at_the_limiting_saddle": "4 O at 2.38 Å and 2 Ti at 3.11 Å", "nearest_other_atom_there": "Ba at 3.49 Å", "nearest_O_there_had_they_not_moved": "2.10 to 2.24 Å"}, "size_correction_in_the_barrier_eV": 0.01, "by_the_learned_potential_alone": {"barrier_eV": 2.59, "energies_along_the_limiting_hop_without_size_correction_eV": [0.0, 0.26, 0.97, 1.98, 2.59, 2.05, 1.03, 0.28, 0.0], "limiting_hop_bows_by_Å": 0.0}}, "ground_state": {"method": "r²SCAN+U", "program": "dft", "energy_above_hull_meV_per_atom": 0, "magnetic_order": "antiferromagnetic"}, "notes_on_the_results": {"notes": ["The supercell has 84 atoms and repeats every 9.6 Å, with the crystal's lattice held. The interstitial is made by adding Ba²⁺, against a uniform background charge, so no polaron goes with it. The lattice is r²SCAN+U's, and HSE06's own could give another barrier. The potential has no notion of charge, so its own energies may be those of another charge.", "As the potential relaxes it, without DFT, the interstitial is at (0.00, 0.50, 0.50), with 10 O at 2.80 to 3.19 Å and 4 Ti at 3.39 Å.", "For comparison, r²SCAN+U by the DFT code puts the limiting saddle 2.69 eV above the same form of the interstitial, with the same correction for the cell's size, where HSE06 has 2.47.", "The supercell's net moment is 0.0 μB with the interstitial at rest, and 0.0 at the saddle. Each was started from one pattern of spins, and other states of the spins or orbitals, which weren't searched, could shift the barrier.", "On the interstitial as r²SCAN+U had relaxed it, HSE06 found forces of 0.21 eV/Å (rms), and took 1 step, which moved atoms by up to 0.03 Å. On the saddle as r²SCAN+U had relaxed it, HSE06 found forces of 0.22 eV/Å (rms), and took 2 steps, which moved atoms by up to 0.04 Å.", "In the supercell the potential has 2.59 eV for the saddle that limits its own easiest path, and on the same structures, with no atom moved, a second potential, MACE-MPA-0, has 2.40 eV."]}, "run_times": {"this_property": ["PBEsol+U single point, 2 runs (42 atoms, 8 k-points, spin-polarised): 21 to 26 s each on 4 vCPUs (AMD EPYC).", "PBEsol+U search for the lowest filling of the orbitals (42 atoms, 8 k-points, spin-polarised, light settings): 73 s on 16 vCPUs (AMD EPYC).", "HSE06 single point, 2 runs (42 atoms, 6 k-points, spin-polarised): 6.5 to 7.1 min each on 16 vCPUs (AMD EPYC).", "HSE06 single point, 6 runs (85 atoms, 8 k-points, spin-polarised, charged cell): 77 min to 1.9 h each on 32 vCPUs (AMD EPYC), summing to 8.7 h.", "r²SCAN+U single point, 15 runs (spin-polarised): from 10 s (42 atoms, 6 k-points) to 1.9 min (85 atoms, 8 k-points, charged cell) on 16 vCPUs, summing to 15 min.", "The learned potential PET-OMat, relaxations and nudged elastic bands for an interstitial's hops, then single points of the smaller cell in MACE-MPA-0 (85 atoms, at least 1 path, minima and saddles relaxed again with 253 atoms): 1.8 min on 16 vCPUs (AMD EPYC).", "The learned potential PET-OMat, finite-difference Hessian to precondition DFT's steps, 2 runs (85 atoms): 44 to 49 s each on 4 vCPUs (Intel Xeon).", "Together these used 288 vCPU-hours."]}}